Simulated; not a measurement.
{"series": "Splitting the dimer of MMe2(OtBu), in the gas", "what_changes": "the central atom, M", "about": "These values are gathered from the members' own records, and the series may have further members that aren't given here. A pair of members is compared in the methods that have both. The methods disagree on it if two put it in opposite orders, each by more than any stated margin, and it's otherwise too close to tell if one is within that margin. Signs are counted likewise. A percentage is null where the mean size is within the margin. Agreement between methods doesn't show that they're right.", "quantities": [{"quantity": "the reaction's enthalpy at 298 K, in kJ/mol", "methods_and_checks": ["Single points, in Gaussian bases, on PBE0-D3(BJ) structures, with shared vibrational and spin–orbit terms. CCSD(T) is in a triple-zeta basis, with MP2's correction to quadruple zeta. A member may never have been made. The check that follows covers only the members that are marked as within it. On 20 measured enthalpies of splitting dimers (halides of Li, Na, K, Al, Ga, In, Sn and Fe, and Al2Me6), ωB97M-V is off by a mean of 5 kJ/mol (3.1%), and passes the marks that were set beforehand."], "members": [{"member": "BMe2(OtBu)", "note": "The dimer is bridged by 2 OtBu.", "ωB97M-V": 27.1, "PBE0-D3(BJ)": 19.9, "r²SCAN-D4": 14.1, "ωB97M(2)": 21.4, "CCSD(T)": 26.5}, {"member": "AlMe2(OtBu)", "note": "The dimer is bridged by 2 OtBu.", "ωB97M-V": 264.0, "PBE0-D3(BJ)": 260.6, "r²SCAN-D4": 262.3, "ωB97M(2)": 256.3, "CCSD(T)": 263.1}, {"member": "GaMe2(OtBu)", "note": "The dimer is bridged by 2 OtBu.", "ωB97M-V": 204.1, "PBE0-D3(BJ)": 194.5, "r²SCAN-D4": 198.7, "ωB97M(2)": 200.7}, {"member": "InMe2(OtBu)", "note": "The dimer is bridged by 2 OtBu.", "ωB97M-V": 224.9, "PBE0-D3(BJ)": 211.1, "r²SCAN-D4": 217.0, "ωB97M(2)": 222.2}], "agreement": {"margin": 4.0, "all methods": {"on_each_member's_sign": {"agree": 4, "disagree": 0}, "on_each_pair's_order": {"agree": 6, "disagree": 0}}, "PBE0-D3(BJ) against ωB97M-V": {"on_each_member's_sign": {"agree": 4, "disagree": 0}, "on_each_pair's_order": {"agree": 6, "disagree": 0}, "mean_difference": -8.5, "mean_absolute_difference_as_percent_of_the_mean_size": 4.7, "mean_absolute_difference_in_changes_between_members_as_percent_of_their_mean_size": 4.6}, "r²SCAN-D4 against ωB97M-V": {"on_each_member's_sign": {"agree": 4, "disagree": 0}, "on_each_pair's_order": {"agree": 6, "disagree": 0}, "mean_difference": -7.0, "mean_absolute_difference_as_percent_of_the_mean_size": 3.9, "mean_absolute_difference_in_changes_between_members_as_percent_of_their_mean_size": 5.0}, "ωB97M(2) against ωB97M-V": {"on_each_member's_sign": {"agree": 4, "disagree": 0}, "on_each_pair's_order": {"agree": 6, "disagree": 0}, "mean_difference": -4.88, "mean_absolute_difference_as_percent_of_the_mean_size": 2.7, "mean_absolute_difference_in_changes_between_members_as_percent_of_their_mean_size": 2.4}, "CCSD(T) against ωB97M-V": {"on_each_member's_sign": {"agree": 2, "disagree": 0}, "on_each_pair's_order": {"agree": 1, "disagree": 0}, "mean_difference": -0.75, "mean_absolute_difference_as_percent_of_the_mean_size": 0.5, "mean_absolute_difference_in_changes_between_members_as_percent_of_their_mean_size": 0.1}}}]}